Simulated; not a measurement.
{"formula": "Ru2ZnSi", "space_group": "Cmcm", "property": "electric field gradients and quadrupole couplings", "method": {"name": "r²SCAN", "program": "dft", "known_error": "In our tests on 74 crystals, 83 quadrupole couplings of various elements lay typically 10% from the measured ones, and within 25% four times in five, though small ones can be far off."}, "notes": ["The gradients are for atoms at rest. Vzz is the tensor's principal value of largest size. A coupling is the size of eQVzz/h, for the isotope's tabulated quadrupole moment Q (Stone, IAEA, INDC(NDS)-0833, 2021)."], "caution": "Some of these results are doubtful; see the notes after them.", "structure": {"cell": {"a": 2.919, "b": 10.508, "c": 6.98}, "sites": [["Ru", "8f", 0, 0.1342, 0.0161], ["Zn", "4c", 0, 0.4801, 0.25], ["Si", "4c", 0, 0.7302, 0.25]], "relaxed_in": "r²SCAN", "starting_structure": "a calculated one from the Alexandria database"}, "values": {"sites": {"Ru": {"Vzz_1e21_V_per_m2": 1.65, "asymmetry": 0.83, "isotope": "101Ru", "quadrupole_coupling_size_MHz": 18.4, "highest_NQR_line_MHz": 5.0}, "Zn": {"Vzz_1e21_V_per_m2": -2.55, "asymmetry": 0.08, "Vzz_axis": "along c", "isotope": "67Zn", "quadrupole_coupling_size_MHz": 7.53, "highest_NQR_line_MHz": 2.25}, "Si": {"Vzz_1e21_V_per_m2": -4.31, "asymmetry": 0.56}}}, "ground_state": {"method": "r²SCAN", "program": "dft", "energy_above_hull_meV_per_atom": 31, "magnetic_order": "none"}, "notes_on_the_results": {"notes": ["At Ru and Si, a coarser mesh of k-points may change the gradient by up to a quarter, or by 0.04 × 10²¹ V/m² where it is small.", "Where the asymmetry is near 1, Vzz's sign and axis say little."]}, "run_times": {"this_property": ["r²SCAN single point with electric field gradients, 2 runs (8 atoms): 14 s (1,800 k-points) and 21 s (3,600 k-points) on 16 vCPUs (AMD EPYC)."]}}